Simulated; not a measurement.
{"formula": "Li3MnAl2O6", "space_group": "P-1", "property": "Bader charges", "method": {"name": "r²SCAN+U (U = 1.7 eV on Mn), with Bader's analysis of the density", "program": "our DFT code", "known_error": "In our tests on over 100 crystals, our DFT code's and VASP's mean charges of an element differed by 0.01 e in the median, and by about 0.3 e at most, in perchlorates, where our DFT code's match a calculation with all the electrons."}, "notes": ["Sites are numbered by element in the order of the structure's list, and are given only where an element's atoms differ by 0.05 e or more.", "A Bader charge is not an oxidation state: in a salt it's usually smaller, and in an alloy it also counts how the atoms share the space.", "Our own script averages the atoms' charges, and gives any maximum of the density on a bond between two like atoms of a non-metal or metalloid to those atoms.", "The remaining notes are on the crystal's structure and ground state.", "In our tests on oxides, the gap in r²SCAN with a U missed measured ones by 0.5 eV on average, and was about as often too wide as too narrow.", "r²SCAN+U can choose the wrong magnetic order, or give one to a crystal that really has none."], "caution": "The crystal's structure or ground state is in some doubt; see the notes after the results.", "structure": {"cell": {"a": 5.219, "b": 5.837, "c": 7.722, "alpha": 89.78, "beta": 79.71, "gamma": 89.33}, "sites": [["Li", "2i", 0.0038, 0.1591, 0.2564], ["Li", "2i", 0.1626, 0.6658, 0.4182], ["Li", "2i", 0.3292, 0.8464, 0.0984], ["Mn", "2i", 0.4965, 0.3299, 0.2406], ["Al", "2i", 0.1598, 0.3237, 0.9181], ["Al", "2i", 0.3289, 0.1669, 0.5858], ["O", "2i", 0.0258, 0.1774, 0.7526], ["O", "2i", 0.1713, 0.638, 0.9221], ["O", "2i", 0.1995, 0.3209, 0.4167], ["O", "2i", 0.3197, 0.1819, 0.073], ["O", "2i", 0.3462, 0.8543, 0.5798], ["O", "2i", 0.4755, 0.3291, 0.7417]], "relaxed_in": "r²SCAN+U (U = 1.7 eV on Mn)", "starting_structure": "a calculated one from the Materials Project"}, "values": {"mean_charges_e": {"Li": 0.9, "Mn": 1.78, "Al": 2.57, "O": -1.6}, "charges_of_unlike_sites_e": {"O1": -1.72, "O2": -1.6, "O3": -1.49, "O4": -1.56, "O5": -1.63, "O6": -1.62}, "mean_basin_volumes_Å3": {"Li": 2.9, "Mn": 9.0, "Al": 3.4, "O": 15.2}}, "ground_state": {"method": "r²SCAN+U", "program": "our DFT code", "energy_above_hull_meV_per_atom": 55, "magnetic_order": "ferromagnetic", "kind_of_order_is_decided_in_this_method": false}, "notes_on_the_results": {"notes": ["The remaining notes are on the crystal's structure and ground state.", "The magnetic order is undecided, since the lowest states are too close to rank with confidence.", "The gap depends on the order: in r²SCAN+U and on the same k-points, another state, with opposed spins and no net moment, has a gap that is 0.15 eV wider."]}, "run_times": {"this_property": ["Our DFT code, r²SCAN+U single point with Bader charges (24 atoms, 192 k-points, spin-polarised): 49 s on 16 vCPUs (Intel Xeon)."]}}